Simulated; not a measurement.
{"formula": "SrAl2(SeO3)4", "space_group": "P-1", "property": "spin–orbit splittings at the band edges", "method": {"name": "r²SCAN with spin–orbit coupling", "program": "dft", "known_error": "In our tests on 11 semiconductors with no atom heavier than tellurium, r²SCAN's split-off energies were typically 5% under the measured ones (in Carrier and Wei, arXiv:cond-mat/0403409), while its gaps are usually too narrow, and its spin splittings have had only one test against measurement (Sakano et al., arXiv:1205.3005)."}, "notes": ["The bands, and so the gap, were made self-consistent with spin–orbit coupling, with no atom moved.", "The crystal has an inversion, which with time reversal keeps every level twofold, so no band's spins are split.", "Coordinates of k are in the reciprocal axes of the conventional cell.", "The remaining notes are on the crystal's structure and ground state.", "The gap in r²SCAN is typically 20 to 30% too narrow, by our tests."], "values": {"r²SCAN_gap_without_the_coupling_eV": 4.65, "r²SCAN_gap_with_the_coupling_eV": 4.64, "valence_top_at": "zone-boundary point k = (0, 0.5, 0)", "conduction_bottom_at": "near k = (0.23, −0.29, 0.29)", "valence_spin_splitting_meV": 0, "valence_spin_splitting_coefficient_α_eV_Å": 0, "conduction_spin_splitting_meV": 0, "conduction_spin_splitting_coefficient_α_eV_Å": 0}, "structure": {"cell": {"a": 5.09, "b": 6.76, "c": 14.757, "alpha": 86.27, "beta": 89.43, "gamma": 84.67}, "sites": [["Sr", "2i", 0.0736, 0.0087, 0.2511], ["Al", "1a", 0, 0, 0], ["Al", "1b", 0, 0, 0.5], ["Al", "2i", 0.4661, 0.4981, 0.2489], ["Se", "2i", 0.0304, 0.5566, 0.6219], ["Se", "2i", 0.0368, 0.4441, 0.8798], ["Se", "2i", 0.4627, 0.2024, 0.5828], ["Se", "2i", 0.4863, 0.2005, 0.0809], ["O", "2i", 0.0036, 0.2738, 0.9668], ["O", "2i", 0.0639, 0.7227, 0.5331], ["O", "2i", 0.134, 0.6468, 0.2068], ["O", "2i", 0.2037, 0.0622, 0.6003], ["O", "2i", 0.2044, 0.6474, 0.7076], ["O", "2i", 0.2139, 0.9281, 0.897], ["O", "2i", 0.2863, 0.3812, 0.3471], ["O", "2i", 0.2872, 0.9828, 0.4192], ["O", "2i", 0.293, 0.008, 0.078], ["O", "2i", 0.359, 0.3923, 0.8517], ["O", "2i", 0.4021, 0.2612, 0.1894], ["O", "2i", 0.4997, 0.7415, 0.3072]], "relaxed_in": "r²SCAN", "starting_structure": "a guess, made by putting other elements into another crystal's structure, and relaxing or resizing it with learned potentials"}, "ground_state": {"method": "r²SCAN", "program": "dft", "energy_above_hull_meV_per_atom": 0, "magnetic_order": "none"}, "notes_on_the_results": {"notes": ["Without the coupling, neither edge is a threefold level that lies clear of the other bands, so no split-off energy is given."]}, "run_times": {"this_property": ["r²SCAN+SOC single point with band energies (38 atoms, 24 k-points, with a search for the band edges over many further k-points): 47 s on 16 vCPUs (AMD EPYC)."]}}